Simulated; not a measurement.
{"formula": "Gd2TiO5", "space_group": "Pnma", "property": "vacancy", "of": {"defect": "O vacancy", "site": ["O", "4c", 0.2651, 0.25, 0.3819], "charge": 0}, "method": {"name": "r²SCAN supercell, relaxed in a fixed cell", "program": "dft", "known_error": "In 25 pure metals the vacancy's energy was 0.3 eV from the measured one on average and up to 1.1 eV off, and O's in twelve oxides 0.8 eV and up to 1.9; no alloy or metallic compound was checked, and of magnetic compounds only two oxides, whose O vacancies were 0.3 and 0.9 eV too high."}, "notes": ["It is in an antiferromagnetic supercell of 96 atoms that repeats every 10.5 Å.", "In the compound the chemical potential of O is at most its element's, and wherever it is lower, the vacancy costs less by as much.", "Only the neutral defect was calculated, though in a crystal with a gap a charged one may cost less.", "An element's sites are numbered in the order in which the structure lists them.", "The remaining notes are on the crystal's structure and ground state.", "In a wide-gap oxide of Ti, V, Nb, Ta, Mo or W, the gap in r²SCAN is typically 0 to 15% below the measured edge of absorption, by our tests.", "r²SCAN can choose the wrong magnetic order, or give one to a crystal that really has none."], "caution": "The crystal's structure or ground state is in some doubt; see the notes after the results.", "values": {"formation_energy_with_its_atom_put_in_its_element_eV": 5.92, "the_same_with_no_atom_moved_eV": 6.11, "element_as": "O₂ molecules", "change_of_net_moment_muB": 0.0}, "structure": {"cell": {"a": 10.486, "b": 3.744, "c": 11.336}, "sites": [["Gd", "4c", 0.1117, 0.25, 0.2222], ["Gd", "4c", 0.1368, 0.25, 0.5562], ["Ti", "4c", 0.177, 0.25, 0.8792], ["O", "4c", 0.0122, 0.25, 0.8447], ["O", "4c", 0.224, 0.25, 0.0405], ["O", "4c", 0.2601, 0.25, 0.73], ["O", "4c", 0.2651, 0.25, 0.3819], ["O", "4c", 0.4932, 0.25, 0.1046]], "relaxed_in": "r²SCAN", "starting_structure": "a calculated one from the Materials Project"}, "ground_state": {"method": "r²SCAN", "program": "dft", "energy_above_hull_meV_per_atom": 0, "magnetic_order": "antiferromagnetic", "kind_of_order_is_decided_in_this_method": false}, "notes_on_the_results": {"notes": ["Of the sites that DFT relaxed, the cheapest is O4.", "Relaxing moves the nearest atoms: 2 Ti by 0.04 Å outwards on average.", "The crystal's gap in r²SCAN is 3.76 eV, and the vacancy leaves 2.0 electrons in it, about 2.7 eV above the valence band.", "A learned potential (PET-OMat) gave DFT its first guesses, and found no other low minimum by pushing the atoms around this vacancy. Also relaxed: O3, 0.20 eV higher (its largest move is O's 0.50 Å, its shortest new contact is Gd–O at 2.95 Å and its highest filled level lies about 2.8 eV above the valence band); O2, 0.54 eV higher (its largest move is O's 0.10 Å and its highest filled level lies about 3.2 eV above the valence band); O5, 0.99 eV higher (its largest move is O's 0.19 Å and its highest filled level lies about 3.7 eV above the valence band). A further site was relaxed only with that potential, which puts O1 higher, though it can misrank them.", "The remaining notes are on the crystal's structure and ground state.", "Learned potentials relaxed some other structures of this formula and put them higher, and DFT didn't calculate them, so one may still be lower.", "The magnetic order is undecided, since the lowest states are too close to rank with confidence.", "The gap depends on the order: in r²SCAN and on the same k-points, another state, with a net moment of 3.5 μB per formula unit, has a gap that is 0.05 eV narrower."]}, "run_times": {"this_property": ["The learned potential PET-OMat, relaxations of a supercell with a vacancy (95 atoms, 5 defect positions): 2.3 min on 16 vCPUs (AMD EPYC).", "r²SCAN relaxation in a fixed cell, 6 runs (4 k-points, spin-polarised): from 86 s (96 atoms, 5 steps) to 3.1 min (95 atoms, 9 steps) on 16 vCPUs (AMD EPYC), summing to 14 min.", "r²SCAN single point, 7 runs (spin-polarised): from 35 s (32 atoms, 81 k-points) to 5.9 min (95 atoms, 3×3×3 k-mesh) on 16 vCPUs, summing to 11 min.", "r²SCAN single point (32 atoms, 12 k-points, spin-polarised): 58 s on 4 vCPUs (Intel Xeon 6975P-C).", "Together these used 7.3 vCPU-hours.", "Its runs, timed or not, include those on the perfect crystal, but not any shared ones behind its element's energy."]}}